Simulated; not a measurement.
{"material": "amorphous Ge₂₆S₇₄", "nominal_atomic_percent": {"Ge": 26.0, "S": 74.0}, "how_its_cells_were_made": "A learned potential (a NEP) cooled 6 melts of about 100 atoms (starting temperature 1200 K) at 0.7 K/ps, under 0.3 GPa, and another, PET-MAD, annealed them. VASP, in r²SCAN+rVV10 without spin, then relaxed each glass's atoms and volume at 0 K. The melts were cooled under a load, which was chosen to bring six trial glasses near their measured densities. So fast a quench leaves more disorder than a real glass has, and the composition may really crystallise or unmix.", "cell": "Number 6 of 6. One cell's values scatter about the glass's.", "atoms_in_the_cell": {"Ge": 26, "S": 74}, "structure": {"method": "A learned potential's quench, last relaxed in r²SCAN+rVV10 by our DFT code.", "cubic_cell_side_angstrom": 14.064, "positions_angstrom": {"Ge": [[10.42, 10.38, 5.05], [3.35, 12.44, 5.36], [5.17, 10.88, 11.46], [0.3, 11.53, 9.85], [5.66, 3.35, 13.27], [11.2, 13.4, 3.12], [8.26, 1.26, 11.54], [2.89, 1.64, 0.39], [9.1, 8.7, 7.82], [6.71, 9.11, 13.27], [8.24, 10.62, 2.11], [2.48, 13.38, 2.22], [3.31, 10.92, 8.5], [7.27, 0.97, 8.77], [12.71, 6.57, 12.37], [8.06, 7.0, 10.67], [12.17, 12.48, 11.48], [11.47, 10.83, 0.41], [13.64, 4.01, 10.39], [2.78, 3.68, 11.71], [11.07, 6.2, 9.35], [5.65, 0.17, 5.78], [7.0, 3.16, 6.25], [0.0, 8.13, 0.94], [1.55, 6.64, 3.69], [12.33, 2.32, 4.86]], "S": [[8.94, 13.77, 3.24], [7.28, 13.51, 7.14], [5.37, 11.3, 9.27], [7.82, 3.09, 12.81], [5.65, 4.06, 1.33], [4.73, 8.83, 12.27], [7.1, 8.49, 6.81], [12.55, 4.35, 12.27], [11.64, 1.54, 6.84], [8.19, 12.84, 1.59], [2.0, 12.65, 8.97], [4.86, 6.77, 2.99], [11.27, 7.08, 14.01], [1.62, 1.96, 9.09], [1.88, 3.5, 13.77], [11.84, 12.1, 4.8], [9.69, 0.25, 12.96], [5.89, 8.13, 8.44], [1.51, 12.68, 4.11], [1.88, 8.2, 2.14], [8.31, 10.42, 4.33], [6.45, 0.22, 10.72], [5.3, 12.63, 4.27], [10.26, 5.31, 4.14], [0.3, 7.44, 5.45], [1.31, 0.05, 0.45], [9.89, 9.48, 1.18], [8.8, 8.98, 9.99], [0.61, 7.43, 12.96], [12.09, 7.73, 10.59], [10.35, 3.14, 6.95], [8.21, 5.31, 4.05], [10.18, 10.56, 7.25], [8.91, 2.2, 5.77], [0.67, 4.79, 2.71], [11.68, 12.96, 1.0], [1.55, 5.06, 10.45], [3.77, 12.35, 12.39], [11.49, 0.5, 12.03], [12.82, 0.89, 3.21], [3.49, 11.49, 1.56], [12.35, 12.24, 9.26], [13.85, 1.81, 10.02], [0.15, 3.28, 5.6], [12.58, 4.76, 8.58], [10.89, 10.87, 12.33], [2.53, 9.15, 9.62], [10.45, 6.97, 7.36], [6.49, 9.36, 1.44], [1.36, 3.3, 3.94], [11.01, 3.53, 3.45], [3.65, 0.09, 6.77], [4.67, 1.37, 13.1], [4.7, 12.36, 0.17], [9.28, 1.54, 9.57], [9.45, 5.24, 10.52], [6.36, 6.35, 9.3], [7.26, 11.05, 12.28], [7.91, 7.25, 12.9], [3.58, 6.03, 4.48], [13.52, 10.28, 1.09], [3.24, 10.43, 6.33], [7.26, 5.33, 5.91], [2.96, 1.69, 10.62], [12.49, 6.66, 1.56], [5.9, 2.07, 4.66], [11.48, 8.61, 4.19], [0.23, 12.08, 12.01], [4.7, 4.81, 11.9], [6.06, 2.77, 8.24], [13.48, 9.1, 4.68], [4.51, 5.86, 1.24], [0.54, 9.4, 9.19], [3.71, 1.18, 2.42]]}}, "density": {"method": "The volume that VASP's r²SCAN+rVV10 gave after the learned potential's quench.", "known_error": "It was about 4% under the measured density in 32 chalcogenide glasses and films.", "g_per_cm3": 2.54}, "thermal_conductivity": {"method": "Calculated by the harmonic theory of Allen and Feldman, in r²SCAN+rVV10 without spin, by our plane-wave PAW DFT code. That relaxed the cell's atoms again at its volume, to 0.003 eV/Å, and found its force constants by perturbation theory, at 300 eV and Γ. They were interpolated to 4×4×4 wavevectors, with the long-ranged forces of the Born charges. A mode's diffusivity sums its couplings to the others by the heat flux, and we gave that sum's delta function a Gaussian's standard deviation of 0.63 meV, which is four spacings of the lower half of the modes. The modes have Bose–Einstein statistics, and the structure is frozen at every temperature. Anharmonicity, the long free paths of sound waves, any electrons' heat and a film's interfaces are left out.", "known_error": "It usually reads low, and it failed its check on changes. For about 35 chalcogenide glasses and films at room temperature, it gave a median of about 0.75 of the measured value, and 0.6 to 1.15 for eight in ten. Most bulk selenides read about 0.7, as did Ge₂Sb₂Te₅, the best-measured film, while one laboratory's films and two Te-rich glasses mostly read high. It followed the changes among bulk Ge–Ga–Se glasses, but among like tellurides it did worse than assuming none. Other temperatures are unchecked, and many such glasses soften or crystallise below 600 K.", "cautions": ["Some of these results are doubtful; see the notes after them."], "at_300_k_w_per_m_k": 0.186, "along_x_y_and_z_at_300_k_w_per_m_k": [0.185, 0.16, 0.214], "by_temperature_w_per_m_k": {"100 K": 0.148, "150 K": 0.167, "200 K": 0.177, "250 K": 0.183, "300 K": 0.186, "400 K": 0.19, "500 K": 0.193, "600 K": 0.194}, "notes_on_the_results": {"cautions": ["In this cell, some interpolated modes away from Γ are imaginary, and are left out."]}}, "dielectric_response": {"method": "Perturbation theory in r²SCAN+rVV10 by our DFT code, on one shifted k-point, with the ions' part from the harmonic modes at Γ. One soft mode can dominate that part in a cell.", "known_error": "These weren't checked against measurements, and defect levels in a quenched cell's gap can inflate them. In 99 chalcogenide cells the electronic constant was a median 6% above that of a method in VASP, and the static one 9%.", "electronic_dielectric_constant": 4.4, "static_dielectric_constant": 5.74, "mean_born_charges_e": {"Ge": 2.43, "S": -0.85}}, "run_times": ["r²SCAN+rVV10 relaxation, perturbation theory with a field and Allen–Feldman sums in our DFT code (100 atoms): 718 s on 16 vCPUs (AMD EPYC)."]}